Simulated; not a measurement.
{"formula": "NbCu3Zn2", "space_group": "P4/mmm", "property": "Bader charges", "method": {"name": "r²SCAN, with Bader's analysis of the density", "program": "our DFT code", "known_error": "In our tests on over 100 crystals, our DFT code's and VASP's mean charges of an element differed by 0.01 e in the median, and by about 0.3 e at most, in perchlorates, where our DFT code's match a calculation with all the electrons."}, "notes": ["Sites are numbered by element in the order of the structure's list, and are given only where an element's atoms differ by 0.05 e or more.", "A Bader charge is not an oxidation state: in a salt it's usually smaller, and in an alloy it also counts how the atoms share the space.", "Our own script averages the atoms' charges, and gives any maximum of the density on a bond between two like atoms of a non-metal or metalloid to those atoms.", "Electrons between the atoms, as in an electride, count as an atom's unless the density has a maximum there."], "values": {"mean_charges_e": {"Nb": 0.77, "Cu": -0.36, "Zn": 0.15}, "charges_of_unlike_sites_e": {"Cu1": -0.17, "Cu2": -0.45}, "mean_basin_volumes_Å3": {"Nb": 15.0, "Cu": 13.3, "Zn": 12.3}}, "structure": {"cell": {"a": 2.811, "c": 10.055}, "sites": [["Nb", "1a", 0, 0, 0], ["Cu", "1d", 0.5, 0.5, 0.5], ["Cu", "2h", 0.5, 0.5, 0.1888], ["Zn", "2g", 0, 0, 0.3421]], "relaxed_in": "r²SCAN", "starting_structure": "a calculated one from the Alexandria database"}, "ground_state": {"method": "r²SCAN", "program": "our DFT code", "energy_above_hull_meV_per_atom": 58, "magnetic_order": "none"}, "run_times": {"this_property": ["Our DFT code, r²SCAN single point with Bader charges (6 atoms, 1,176 k-points): 20 s on 4 vCPUs (AMD EPYC)."]}}